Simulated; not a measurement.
{"formula": "La5Mg4In", "space_group": "P4/mmm", "property": "magnetic ground state among collinear orders", "method": {"name": "r²SCAN", "program": "dft", "known_error": "On metals with no moment on V to Ni or in an f shell in our tests, it told rightly whether a magnet has a net moment or is an antiferromagnet in 4 of 7, gave moments to 7 of 18 that have no magnetic order, and made weak magnets' moments several times too large. Its competing phases and elements may have used any of our builds. Put on one zero, their energies agreed within 0.13 meV per atom in nine of ten, but about one magnetic run in fifty ended in another state."}, "notes": ["The moments are spins alone, and a site's is that within a sphere whose radius is about 0.4 of its atom's shortest bond.", "A label such as La1 counts that element's sites, in the structure's order.", "The polarisation is averaged over about 0.1 eV."], "caution": "Some of these results are doubtful; see the notes after them.", "values": {"magnetic_order": "ferrimagnetic", "kind_of_order_is_decided_in_this_method": false, "net_moment_μB_per_formula_unit": 0.01, "magnetisation_T": 0.0, "site_moments_μB": {"La1": 0.09, "La2": -0.07, "La3": 0.04}, "spin_polarisation_at_fermi_level_percent": 3, "list_of_orders": [{"order": "weak moments", "energy_meV_per_magnetic_atom": 0}, {"order": "no moments", "energy_meV_per_magnetic_atom": 1.5}]}, "structure": {"cell": {"a": 3.982, "c": 19.841}, "sites": [["La", "1a", 0, 0, 0], ["La", "2g", 0, 0, 0.2019], ["La", "2g", 0, 0, 0.4024], ["Mg", "2h", 0.5, 0.5, 0.1008], ["Mg", "2h", 0.5, 0.5, 0.2996], ["In", "1d", 0.5, 0.5, 0.5]], "relaxed_in": "r²SCAN", "starting_structure": "a calculated one from the Alexandria database"}, "ground_state": {"method": "r²SCAN", "program": "dft", "energy_above_hull_meV_per_atom": 21}, "notes_on_the_results": {"notes": ["By their coarse meshes of k-points, the list's energies can be several meV off.", "The magnetic order is undecided, since the lowest states are too close to rank with confidence. The values are for one of them. Spins are parallel out to 3.98 Å, and opposed in all of the La1–La2 pairs at 4.01 Å and in none of the La1–La1 pairs at 5.63 Å. DFT often gives a metal weak moments that the real one lacks, so this one's may not be real.", "This is the lowest state found from seven collinear starts. The list's distances and energies, per magnetic atom, are from rougher runs with fewer k-points, on the structure relaxed from parallel spins. With the full k-points, and relaxed only where that promised a gain, the best other state whose large spins aren't parallel, which has no moments, lies 1.2 meV per magnetic atom higher. The atoms that count as magnetic here are 3/5 of the La."]}}